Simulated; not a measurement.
{"formula": "MnFeP2", "space_group": "Pmn2_1", "property": "relaxed structure and formation energy", "method": {"name": "r²SCAN", "program": "dft", "known_error": "On magnetic metals in our tests, it missed measured formation enthalpies by 0.08 eV per atom and volumes by 2% on average. Its competing phases and elements may have used any of our builds. Put on one zero, their energies agreed within 0.13 meV per atom in nine of ten, but about one magnetic run in fifty ended in another state."}, "notes": ["A learned potential took the relaxation's first steps, and DFT finished it. No distortion of lower symmetry was looked for, except any that an order of spins or orbitals brings, so the crystal may be unstable against one.", "The hull is built from a list of measured and predicted phases of these elements, in the same method. Most of those were relaxed by a learned potential and then loosely by DFT, which in a few left the potential's cell as it was.", "In our tests the cohesive energies of 22 transition metals missed by 0.4 eV per atom on average, and a compound carries its elements' errors in proportion.", "The states at the Fermi level are averaged over about 0.1 eV.", "A label such as P1 counts that element's sites, in the structure's order.", "r²SCAN puts the magnetic metals Cr, Fe and Co too low in energy beside many of their compounds, so one that has been made can seem unstable, most of all where that element is among its competing phases. In our tests, the formation energies of CoSb, Co₂P, Zr₂Co, HfCo₂, FeGe, FeSi and Cr₃Si lay about 0.1 to 0.2 eV per atom above measured ones, but those of Pt's alloys with Cr or Fe (CrPt₃, FePt, FePt₃ and Fe₃Pt) lay about as far below.", "r²SCAN can give a metal moments that are too large, or that the real one lacks, and can choose the wrong order."], "values": {"formation_energy_eV_per_atom": -0.461, "energy_above_hull_meV_per_atom": 42, "cohesive_energy_eV_per_atom": 4.13, "band_gap_eV": 0.0, "states_at_fermi_level_per_eV_per_atom": 0.42, "unenhanced_sommerfeld_coefficient_mJ_per_K2_per_mol_of_atoms": 1.0, "density_g_per_cm3": 5.91, "volume_Å3_per_atom": 12.13, "magnetic_order": "ferrimagnetic", "kind_of_order_is_decided_in_this_method": true, "net_moment_μB_per_formula_unit": 1.05, "dimensions_of_bonding": 3, "is_polar": true, "nearest_neighbours_Å": {"Mn–P": 2.27, "Fe–P": 2.28}, "neighbours": {"Mn": "6 P at 2.27 to 2.37 Å and 4 Fe (1 at 2.67, 1 at 2.70 and 2 at 2.84 Å) [MnP₆ octahedron, angles 71 to 105°]", "Fe": "6 P at 2.28 to 2.37 Å and 4 Mn (1 at 2.67, 1 at 2.70 and 2 at 2.84 Å) [FeP₆ octahedron, angles 71 to 104°]", "P1": "3 Fe (1 at 2.28 and 2 at 2.31 Å), 3 Mn (2 at 2.36 and 1 at 2.37 Å) and 2 P at 2.71 Å", "P2": "3 Mn (1 at 2.27 and 2 at 2.34 Å), 3 Fe (2 at 2.36 and 1 at 2.37 Å) and 2 P at 2.71 Å"}, "shortest_distances_of_other_pairs_Å": {"Mn–Mn": 3.17, "Fe–Fe": 3.17}, "lowest_mixture_of_other_formulas": [{"formula": "FeP", "space_group": "Pnma", "share_of_atoms": 0.5, "formation_energy_eV_per_atom": -0.45, "structure_is_from": "the Materials Project"}, {"formula": "MnP", "space_group": "Pnma", "share_of_atoms": 0.5, "formation_energy_eV_per_atom": -0.558, "structure_is_from": "the Materials Project"}], "energy_above_that_mixture_meV_per_atom": 42}, "structure": {"cell": {"a": 3.167, "b": 5.244, "c": 5.841}, "sites": [["Mn", "2a", 0, 0.2427, 0], ["Fe", "2a", 0, 0.7452, 0.0967], ["P", "2a", 0, 0.0569, 0.3692], ["P", "2a", 0, 0.5527, 0.7295]], "relaxed_in": "r²SCAN", "before_relaxation": {"source": "a calculated one from the Open Quantum Materials Database", "space_group": "Pmn2_1", "cell": {"a": 2.995, "b": 5.209, "c": 5.817}, "sites": [["Mn", "2a", 0, 0.2468, 0], ["Fe", "2a", 0, 0.7481, 0.1011], ["P", "2a", 0, 0.0616, 0.3645], ["P", "2a", 0, 0.5588, 0.7358]]}}, "notes_on_the_results": {"notes": ["Through its 6 P, Mn shares faces with 2 Fe, edges with 2 Mn and 4 Fe, and corners with 8 Mn (Mn–P–Mn 125 to 137°) and 4 Fe. Through its 6 P, Fe shares faces with 2 Mn, edges with 4 Mn and 2 Fe, and corners with 4 Mn and 8 Fe (Fe–P–Fe 125 to 136°).", "The formation energy is relative to antiferromagnetic δ-Mn (lower in r²SCAN than its usual form), ferromagnetic bcc Fe and black P (measured enthalpies usually start from red P or else from white P, which lies higher).", "Another structure of this formula, one from the Materials Project in space group Pmc2_1, lies 38 meV per atom below the crystal. That structure has a formation energy of −0.499 eV per atom and 11.9 Å³ per atom, and is listed with 8 atoms in its primitive cell. On its own mesh of k-points, that structure's gap is zero in r²SCAN (a full calculation may find another magnetic order, and a gap that differs by about 1 eV)."]}, "run_times": {"relaxation_and_ground_state": ["The learned potential PET-OMat, first guess at the structure, which DFT may not use (8 atoms): 11 s on 4 vCPUs (AMD EPYC).", "r²SCAN single point, 21 runs (8 atoms): from 13 s (320 k-points, light settings) to 38 s (320 k-points, spin-polarised, light settings) on 4 vCPUs (Intel Xeon), summing to 9.3 min.", "r²SCAN single point, 25 runs (spin-polarised): from 5 s (16 atoms, 180 k-points, light settings) to 39 s (16 atoms, 504 k-points) on 16 vCPUs, summing to 6.5 min.", "r²SCAN relaxation, 11 runs (spin-polarised): from 10 s (8 atoms, 360 k-points, 8 steps) to 59 s (16 atoms, 192 k-points, 8 steps) on 16 vCPUs, summing to 5.1 min.", "r²SCAN single point with band energies (8 atoms, 1,008 k-points, bands at 360 k-points, spin-polarised): 40 s on 16 vCPUs (Intel Xeon).", "Together these used 3.9 vCPU-hours."]}}